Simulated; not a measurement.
{"formula": "Mg3HgSe4", "space_group": "P-43m", "property": "point defect", "of": {"defect": "Li on Mg's site"}, "method": {"name": "r²SCAN+rVV10 supercell at one k-point, searched from several starting structures in PBEsol, corrected for its size, and set against HSE06's band edges", "program": "VASP 6.6.1, with our DFT code for the band edges and the permittivity, and pydefect 0.10.1 for the correction", "known_error": "Twenty-four acceptors' levels were 0.26 eV from measured ones on average, and mostly too deep, and localised holes were up to 0.8 eV too deep; formation energies were 0.5 eV off for Schottky and Frenkel pairs, nearly all in halides, and a like calculation of neutral oxygen vacancies was 0.8 eV off."}, "notes": ["Charges from +1 to −1 were calculated, in a supercell of 48 atoms whose images lie 10.4 Å apart. There, at one mean-value k-point, away from Γ, VASP relaxed eight defect structures with PBEsol, and then, with r²SCAN+rVV10, the best at each charge that the defect held. A relaxation stops, often at its first step in the second functional, once it is predicted to gain under 4 meV more in the first or 8 meV in the second, and that gain is counted. One that runs out of steps may have up to 50 meV left. The size correction (after Kumagai and Oba) uses a static permittivity of 9.2.", "The remaining notes are on the crystal's structure and ground state.", "The gap in r²SCAN+rVV10 is typically 20 to 30% too narrow, by our tests.", "With spin–orbit coupling a gap in r²SCAN+rVV10 is usually too narrow, so it needn't be nearer the real one than the gap without."], "caution": "Some of these results are doubtful; see the notes after them.", "values": {"host_band_gap_eV": 2.33, "stable_charges": [1, 0, -1], "transition_levels": [{"charges": "+1/0", "above_valence_band_eV": null, "below_conduction_band_eV": null}, {"charges": "0/-1", "above_valence_band_eV": 0.64, "below_conduction_band_eV": 1.69, "kind": "hole localised at the defect"}], "formation_energy_with_fermi_level_at_valence_band_top_eV": {"+1": 0.59, "0": 1.01, "-1": 1.65}, "formation_energy_with_fermi_level_in_mid_gap_eV": 0.49, "growth_for_these_energies": {"favours_the_defect": "most", "chemical_potentials_from_elements_at_0_K_eV": {"Li": -2.1, "Mg": -2.88}, "in_equilibrium_with": ["the phases into which the crystal would decompose, in its place", "solid MgSe from the Materials Project", "solid Li₂Se from the Materials Project", "solid MgSe₂ from the Materials Project"]}, "unpaired_electrons": {"+1": 0, "0": 1, "-1": 0}, "capture_of_a_carrier": {"charge_before": 0, "captures": "electron", "zero_phonon_line_eV": 1.69, "relaxation_energy_eV": 0.61, "mean_phonon_energy_meV": 25, "huang_rhys_factor": 24.8, "classical_barrier_to_nonradiative_capture_eV": 0.48, "emission_peak_if_radiative_eV": 1.08, "emission_width_at_300_K_eV": 0.43}}, "structure": {"cell": {"a": 5.979}, "sites": [["Mg", "3c", 0, 0.5, 0.5], ["Hg", "1a", 0, 0, 0], ["Se", "4e", 0.2575, 0.2575, 0.2575]], "relaxed_in": "r²SCAN+rVV10", "starting_structure": "a calculated one, made by putting other elements into a structure from the Materials Project or the Crystallography Open Database and relaxing it with the learned potential PET-OMat"}, "ground_state": {"method": "r²SCAN+rVV10", "program": "our DFT code", "energy_above_hull_meV_per_atom": 31, "magnetic_order": "none"}, "notes_on_the_results": {"notes": ["Aligned by the mean electrostatic potential, HSE06's valence-band top lies 0.31 eV below r²SCAN+rVV10's, and its conduction-band bottom 0.19 eV above r²SCAN+rVV10's, whose gap is 1.83 eV with the supercell's settings. These values leave out spin–orbit coupling, which narrows the ground state's gap by 0.12 eV. Unless it is said below, a deep level stays put while those edges move, so its depth changes by that edge's shift.", "The level (+1/0) isn't settled, since if the localised hole comes out too deep, it comes out too near the valence band. The crossing (+1/−1) doesn't depend on that, and lies 0.53 eV above the valence-band top. At the level (0/−1) the hole is localised on a single Se (one with 1 Hg, 1 Li and 2 Mg neighbours). Its energy is taken from the orbital that it empties, in the distorted cell with that orbital filled, since r²SCAN would spread it out, and moves with the valence-band top from r²SCAN to HSE06.", "At a charge of −1, it has 4 Se at 2.51 Å, where Mg had 4 Se at 2.56 Å. At a charge of +1, it has 4 Se at 2.40 to 2.56 Å, where Mg had 4 Se at 2.56 Å, and lies 0.5 Å off the site, and 2 Se atoms have moved 0.8 to 0.9 Å off their sites, and two Se have formed a bond of 2.44 Å. At a charge of 0 the defect has the localised hole. 65% of its orbital is on one Se, with 9% on another Se nearby. The first Se's bond to Li, of 2.51 Å, lengthens by 0.48 Å, its 2 bonds to Mg, of 2.53 Å, lengthen by 0.06 Å, and its bond to Hg, of 2.62 Å, lengthens by 0.16 Å. The Se moves 0.38 Å relative to those neighbours.", "These energies put the crystal 31 meV per atom above its competing phases of other formulas, so it is taken as level with them, which narrows the chemical potentials' range or fixes them.", "At a charge of 0 the defect can capture an electron from the conduction-band bottom, which frees 1.69 eV. The atoms then move, by 7.0 amu^½ Å in mass-weighted distance, and give 0.61 eV to phonons, so the emission peaks at 1.08 eV. Of that relaxation, 0.14 eV is the correction for the cell's size, mostly for the ions' polarisation beyond it. The motion and its forces are only those within the cell. By the forces that set off that motion, the phonons' mean energy is 25 meV, and so the Huang–Rhys factor is 25. That makes the band 0.29 eV wide at half its height in the cold, and 0.43 eV at 300 K. The two states' parabolas cross 0.48 eV up, which is the classical barrier to capture without light. Any error in HSE06's gap passes into these energies. Stiff modes rule the phonons' mean energy, so the Huang–Rhys factor is a lower bound. In our tests in GaN, this method's emission peaks were 0.15 to 0.9 eV too low.", "These numbers aren't settled, and are only for information. Counted from the valence-band top, the runs put the level (+1/0) at 0.42 eV.", "With the Fermi level less than 0.68 eV below the conduction-band bottom its energy is below zero, so it would form until it had pushed the Fermi level back.", "The charge 0 is stable by only 0.11 eV, which is within this method's error, so it may not be stable at all. This Li has no valence electron left to give once the defect's charge is −1, so at +1 the further holes are on the host's atoms. Only the nearest neighbours are listed, so longer bonds may be left out.", "Another form of this crystal is 1 meV per atom lower, so this one may be unstable to a distortion that this supercell can't hold."]}, "run_times": {"this_property": ["Our DFT code, r²SCAN single point, 2 runs (8 atoms): 7 s (54 k-points) and 8 s (256 k-points) on 4 vCPUs.", "Our DFT code, r²SCAN single point with band energies, 2 runs (8 atoms, 54 k-points): 6 s (bands at 2 k-points) and 9 s (bands at 19 k-points) on 4 vCPUs.", "Our DFT code, HSE06 single point (8 atoms, 54 k-points): 16 s on 16 vCPUs (AMD EPYC).", "Our DFT code, r²SCAN single point with band energies (8 atoms, 5×5×5 k-mesh, bands at 4 k-points): 8 s on 4 vCPUs (Intel Xeon 6975P-C).", "Our DFT code, r²SCAN DFPT Γ-point phonons, permittivity and Born charges with their ground state (8 atoms, 5×5×5 k-mesh, further k-points of its own for the field's response): 93 s on 4 vCPUs (Intel Xeon 6975P-C).", "pydefect, finite-size charge corrections, 10 runs: 2 to 3 s each on 4 vCPUs (Intel Xeon), summing to 22 s.", "Its runs, timed or not, include those on the perfect crystal, and any on an element, but not those behind its hull of competing phases."]}}